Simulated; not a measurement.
{"formula": "CuMg2InS4", "space_group": "I-42m", "property": "second-order optical susceptibility", "method": {"name": "r²SCAN perturbation theory to third order, for the electrons at low frequency with the ions held", "program": "The DFT code, with our own scripts for the figures over directions", "known_error": "In our tests on 17 crystals with gaps over 1.5 eV in r²SCAN, a main entry was typically 15% from the one measured with infrared light and at worst 3 times it, in NaNO₂, and small entries were far rougher."}, "notes": ["The response has local fields but no excitons, and keeps r²SCAN's own gap, which is about 1.5 eV on its k-mesh, though a mesh can miss the band edges.", "d is half of χ⁽²⁾, in Voigt's notation with x, y and z along a, b and c. Symmetry, and Kleinman's at low frequency, gives the entries that aren't listed, and all change sign in the inverted crystal.", "A powder's d is Kurtz and Perry's root mean square over orientations, which ignores phase matching. The largest d is a size, without its sign.", "Copper's filled 3d levels lie too high in r²SCAN, which often makes the gap far too narrow, so the electrons' response may be several times too large.", "A direction in square brackets is a lattice vector's.", "The remaining notes are on the crystal's structure and ground state.", "r²SCAN puts Cu's and Ag's filled d levels too high, so such a compound's gap is typically 0.6 to 1.1 eV too narrow, and can close."], "structure": {"cell": {"a": 5.609, "c": 11.159}, "sites": [["Cu", "2a", 0, 0, 0], ["Mg", "4d", 0, 0.5, 0.25], ["In", "2b", 0, 0, 0.5], ["S", "8i", 0.2385, 0.2385, 0.1223]], "relaxed_in": "r²SCAN", "starting_structure": "a calculated one, made by putting other elements into a structure from the Materials Project or the Crystallography Open Database and relaxing it with the learned potential PET-OMat"}, "values": {"powder_d_pm_per_V": 4.19, "largest_d_with_pump_and_harmonic_polarised_alike_pm_per_V": 5.72, "light_polarised_for_that_d": "along [221]", "d_pm_per_V": {"d14": -4.96}, "refractive_indices_for_light_polarised": {"across c": 2.365, "along c": 2.256}, "miller_ratio_pm_per_V": 0.048}, "ground_state": {"method": "r²SCAN", "program": "dft", "energy_above_hull_meV_per_atom": 28, "magnetic_order": "none"}, "notes_on_the_results": {"notes": ["Miller's ratio is the powder's d over the cube of the mean linear susceptibility. The run bounds its own numerical error at 0.07 pm/V in an entry of d."]}, "run_times": {"this_property": ["r²SCAN DFPT Raman tensors and χ⁽²⁾ with their ground state (8 atoms, 4×4×4 k-mesh, 7×7×7 k-mesh for the density and further k-points of its own for the field's response): 90 s on 16 vCPUs (AMD EPYC)."]}}